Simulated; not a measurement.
{"formula": "CuSeO3·2H2O", "space_group": "P2_12_12_1", "property": "a calculation that gave no result", "of": {"calculation": "Bader's analysis"}, "method": {"name": "Bader's analysis, for the crystal as relaxed in r²SCAN+U (U = 3 eV on Cu)", "program": "dft"}, "notes": ["The remaining notes are on the crystal's structure and ground state.", "In our tests on ten oxides and oxychlorides of divalent Cu, the gap in r²SCAN with a U missed measured ones by 0.4 eV on average, and was from 1.0 too narrow to 0.4 too wide.", "r²SCAN+U can choose the wrong magnetic order, or give one to a crystal that really has none."], "structure": {"cell": {"a": 6.616, "b": 7.382, "c": 9.129}, "sites": [["Cu", "4a", 0.2244, 0.0379, 0.4008], ["H", "4a", -0.0097, 0.9484, 0.1565], ["H", "4a", 0.0673, 0.6469, 0.3203], ["H", "4a", 0.119, 0.3159, 0.5554], ["H", "4a", 0.1926, 0.6243, 0.9582], ["Se", "4a", 0.0191, 0.7917, 0.64], ["O", "4a", -0.002, 0.9792, 0.5305], ["O", "4a", 0.0191, 0.8923, 0.8098], ["O", "4a", 0.0481, 0.0632, 0.1877], ["O", "4a", 0.186, 0.2957, 0.4589], ["O", "4a", 0.2256, 0.2187, 0.8603]], "relaxed_in": "r²SCAN+U (U = 3 eV on Cu)", "starting_structure": "a measured one from the Crystallography Open Database"}, "ground_state": {"method": "r²SCAN+U", "program": "dft", "energy_above_hull_meV_per_atom": 0, "magnetic_order": "antiferromagnetic"}, "notes_on_the_results": {"notes": ["The DFT code has no result, since this run didn't finish."]}, "run_times": {"this_calculation": ["r²SCAN+U single point with Bader charges, stopped by an error, 3 runs (44 atoms, 96 k-points, spin-polarised): 4.9 to 14 min each on 16 vCPUs (AMD EPYC), summing to 24 min."]}}